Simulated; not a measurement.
{"formula": "BaZn2Ti2O7", "space_group": "Imm2", "property": "relaxed structure and formation energy", "method": {"name": "r²SCAN", "program": "dft", "known_error": "On oxides and halides in our tests, it missed measured formation enthalpies by 0.07 eV per atom and volumes by 1% on average. Its competing phases and elements may have used one too. Put on one zero, their energies agreed within 0.13 meV per atom in nine of ten, but about one magnetic run in fifty ended in another state."}, "notes": ["A learned potential took the relaxation's first steps, and DFT finished it. No distortion of lower symmetry was looked for, except any that an order of spins or orbitals brings, so the crystal may be unstable against one.", "The hull is built from a list of measured and predicted phases of these elements, in the same method. Most of those were relaxed by a learned potential and then loosely by DFT, which in a few left the potential's cell as it was.", "In our tests the cohesive energies of 22 transition metals missed by 0.4 eV per atom on average, and a compound carries its elements' errors in proportion.", "A label such as O1 counts that element's sites, in the structure's order.", "The formation energy is relative to bcc Ba, hcp Zn, ω-Ti (lower in r²SCAN than its usual form) and O₂ molecules.", "Our list of phases has no other structure of this formula, so none was compared.", "The gap in r²SCAN is typically 20 to 30% too narrow, by our tests."], "values": {"formation_energy_eV_per_atom": -2.75, "energy_above_hull_meV_per_atom": 59, "cohesive_energy_eV_per_atom": 5.6, "band_gap_eV": 2.82, "gap_is_direct": false, "least_direct_gap_eV": 3.47, "density_g_per_cm3": 5.21, "volume_Å3_per_atom": 12.63, "magnetic_order": "none", "dimensions_of_bonding": 3, "is_polar": true, "nearest_neighbours_Å": {"Ti–O": 1.78, "Zn–O": 1.99, "Ba–O": 2.72}, "neighbours": {"Ba": "8 O (2 at 2.72, 4 at 2.76 and 2 at 2.80 Å) [4 more O at 3.51 to 3.52 Å]", "Zn": "5 O (1 at 1.99, 3 at 2.02 and 1 at 2.41 Å) [distorted ZnO₅ square pyramid]", "Ti": "5 O at 1.78 to 1.99 Å [TiO₅ square pyramid]", "O1": "2 Ti at 1.92 Å (152° apart) and 2 Ba at 2.72 Å", "O2": "2 Ti at 1.93 Å (155° apart), 1 Zn at 2.41 Å and 1 Ba at 2.80 Å", "O3": "1 Ti at 1.99 Å and 3 Zn (1 at 1.99 and 2 at 2.02 Å)", "O4": "1 Ti at 1.78 Å, 1 Zn at 2.02 Å (Ti–O–Zn 108°) and 2 Ba at 2.76 Å"}, "shortest_distances_of_other_pairs_Å": {"Zn–Ti": 3.09, "Zn–Zn": 3.15, "Ba–Ti": 3.59, "Ti–Ti": 3.72, "Ba–Ba": 3.76}, "lowest_mixture_of_other_formulas": [{"formula": "Ba4Ti13O30", "space_group": "Cmce", "share_of_atoms": 0.435, "formation_energy_eV_per_atom": -3.389, "structure_is_from": "the Materials Project"}, {"formula": "ZnO", "space_group": "P6_3mc", "share_of_atoms": 0.333, "formation_energy_eV_per_atom": -1.636, "structure_is_from": "the Materials Project"}, {"formula": "BaTiO3", "space_group": "R3m", "share_of_atoms": 0.232, "formation_energy_eV_per_atom": -3.408, "structure_is_from": "the Materials Project"}], "energy_above_that_mixture_meV_per_atom": 59}, "structure": {"cell": {"a": 3.765, "b": 16.279, "c": 4.946}, "sites": [["Ba", "2a", 0, 0, 0], ["Zn", "4d", 0, 0.2658, 0.4761], ["Ti", "4d", 0, 0.3856, 0.9916], ["O", "2b", 0, 0.5, 0.8976], ["O", "4d", 0, 0.1189, 0.4083], ["O", "4d", 0, 0.2683, 0.8793], ["O", "4d", 0, 0.3842, 0.352]], "relaxed_in": "r²SCAN", "before_relaxation": {"source": "a calculated one from the Alexandria database", "space_group": "Imm2", "cell": {"a": 3.809, "b": 16.222, "c": 5.152}, "sites": [["Ba", "2a", 0, 0, 0], ["Zn", "4d", 0, 0.2661, 0.4685], ["Ti", "4d", 0, 0.3862, 0.9856], ["O", "2b", 0, 0.5, 0.8776], ["O", "4d", 0, 0.1187, 0.4076], ["O", "4d", 0, 0.269, 0.8611], ["O", "4d", 0, 0.3858, 0.3351]]}}, "notes_on_the_results": {"notes": ["Through its 8 O, Ba shares faces with 2 Ba, edges with 4 Ti, and corners with 6 Zn and 4 Ti. Through its 5 O, Zn shares edges with 2 Ti, and corners with 3 Ba, 6 Zn (Zn–O–Zn 103 to 137°) and 2 Ti. Through its 5 O, Ti shares edges with 2 Ba and 2 Zn, and corners with 2 Ba, 2 Zn and 3 Ti (Ti–O–Ti 152 to 155°).", "No moments survive from a start with parallel spins.", "The band gap is indirect, from a point near k = (0.46, 0, 0) to the zone-boundary point k = (0, 1, 0). The least direct gap lies at a point near k = (0.14, 1, 0). Here k is in the reciprocal axes of the conventional cell."]}, "run_times": {"relaxation_and_ground_state": ["The learned potential PET-MAD, first guess at the structure, which DFT may not use (12 atoms): 10 s on 4 vCPUs (AMD EPYC).", "r²SCAN single point, 2 runs (12 atoms): 17 s (64 k-points, spin-polarised) and 30 s (288 k-points) on 4 vCPUs (AMD EPYC).", "r²SCAN relaxation (12 atoms, 64 k-points, 7 steps): 24 s on 4 vCPUs (AMD EPYC).", "r²SCAN single point with band energies, 2 runs (12 atoms, 64 k-points): 18 s (bands at 32 k-points) and 30 s (bands at 93 k-points) on 4 vCPUs (AMD EPYC).", "Together these used 8.6 vCPU-minutes."]}}